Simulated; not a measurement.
{"material": "amorphous SiO₂/largely crystalline HfO₂ with an oxide layer of 75% La and 25% Al", "family": "dipole layers between amorphous silica and largely crystalline hafnia", "design": {"dopant": "La", "codopant": "Al", "share": 25}, "added_cations_1e14_per_cm2": {"Al": 1.81, "La": 5.44}, "method": "Learned potentials made this structure. NEP89 quenched the two films, and PET-MAD relaxed them, and then, with every mass set to 25 u, melted the middle of the stack at 5000 K, held it at 3200 K for 4.5 ps, cooled it to 1400 K in 9 ps and then to 100 K, and relaxed it. r²SCAN at 500 eV (PAW, Γ point, dipole correction) then relaxed it for up to 12 steps, towards 0.12 eV/Å. Atoms tagged 0 stayed where the potentials put them, and those tagged 2 moved as one body. The undoped stacks' and crystalline oxides' values were calculated beforehand in the DFT code, with the same PAW files. A threshold shift is the vacuum step of a blank, which is the same stack with a layer of HfO₂, less this stack's.", "check_against_measurements": "This method missed its check: for six elements, differences between mean shifts were 0.32 V off, where 0.25 was allowed and predicting no change gives 0.44. That supports a large change's direction, and not its size. The other quantities are unchecked. Measured with Al alone, in other stacks: +40 mV for each 10¹⁴/cm² (Suarez-Segovia et al., IEEE Electron Device Letters), and +0.12 V for 0.56 nm of its oxide (Zheng et al., IEEE Transactions on Electron Devices, 2022).", "limits": "There is no silicon channel, gate metal or fixed charge, and the layer was put at the interface by hand. The potentials have no explicit long-range electrostatics. PET-MAD's energies favour large dipoles more than r²SCAN's do, so it probably exaggerates differences between layers. The slab's free faces can set its gap. The melt's height is fixed by an assumed volume for each oxide, which the added thickness mostly repeats.", "note": "This is one small glass. Its step scatters from glass to glass by 0.6 to 1.2 V, depending on the layer, so only the mean of many is a prediction. A state's shares are as the DFT code divides it among the atoms, and another division would give other shares.", "zero_of_the_shifts": "The blank only adds HfO₂ to HfO₂, which should shift nothing, yet its vacuum step lies 0.26 ± 0.05 V from that of the stack with no layer, for an unknown cause. So the zero of these shifts is unsure by about that much, and those from the blank were mostly more negative than the measured ones.", "threshold_shift_of_all_cells_V": {"mean": -0.486, "standard_error": 0.073, "cells": 128, "mean_from_the_stack_with_no_layer": -0.221}, "r2SCAN": {"vacuum_step_hafnia_less_silica_eV": -2.337, "slab_gap_eV": 3.133, "highest_filled_state_shares": {"Si": 0.05, "O": 0.95, "Hf": 0.0, "La": 0.01, "Al": 0.0}, "lowest_empty_state_shares": {"Si": 0.0, "O": 0.4, "Hf": 0.6, "La": 0.0, "Al": 0.0}, "threshold_shift_V": 0.195, "largest_force_left_eV_per_angstrom": 0.083, "dopants": {"Al": {"effective_coordination_number": 4.41, "oxygen_bond_angstrom": 1.796, "share_of_its_oxygens_on_Si": 0.25, "share_of_its_oxygens_on_Hf": 0.62}, "La": {"effective_coordination_number": 4.97, "oxygen_bond_angstrom": 2.415, "share_of_its_oxygens_on_Si": 0.41, "share_of_its_oxygens_on_Hf": 0.45}}, "Si_O_Si_bridges": 46, "oxygens_on_one_Si": 6, "O_O_bonds": 0}, "structure_from_the_learned_potentials": {"cell_angstrom": [10.5, 10.5, 29.0], "elements": "Si Si O O O Si O Si Si O O Si O O Si O O O O O O Si O O Si Si Si Si O O O Si O O O O Si O Si O O O O O Si O O O Si O O Si O Si O O Si O O O Si O Si O O O O O Si O Si O Hf O Hf O O O O O O O O O Hf Hf Hf Hf O O O O O O O Hf Hf Hf O O O O O Hf Hf O O O O Hf O Hf O O O Hf O Hf Hf O Hf O O Hf O O O O Hf Hf Hf O Hf O O O O O Hf O Hf O O O La O La Al O O La La O O O La O O O O Al O O La", "tags": "11010011101110000100101101000010011000100000001101111100010111110011101111111111112121212122211211222122222122221212212212121221212111212111122211111111111111111111", "positions_angstrom": [[10.206, 6.356, 11.205], [5.774, 7.567, 9.428], [6.332, 1.3, 5.121], [7.447, 4.918, 13.949], [5.314, 8.679, 8.328], [4.929, 1.329, 5.975], [5.847, 2.12, 13.45], [7.895, 3.745, 10.492], [2.9, 4.047, 11.593], [9.841, 3.925, 6.848], [7.452, 5.131, 11.24], [6.242, 0.71, 14.273], [2.752, 5.04, 10.285], [1.359, 10.039, 5.368], [8.41, 9.022, 7.315], [3.289, 8.158, 5.548], [5.456, 6.79, 6.344], [0.077, 5.15, 10.222], [3.045, 9.826, 7.561], [9.927, 9.384, 6.886], [4.534, 6.676, 9.932], [8.284, 3.799, 7.31], [2.635, 9.13, 11.275], [7.646, 1.147, 15.064], [10.483, 0.13, 6.013], [1.158, 8.807, 11.679], [7.74, 1.018, 5.895], [6.879, 6.454, 7.039], [4.402, 2.863, 6.055], [0.426, 1.409, 6.883], [4.249, 3.11, 11.485], [3.821, 6.833, 6.327], [3.861, 0.31, 5.284], [6.776, 2.706, 10.94], [9.465, 5.864, 12.605], [8.003, 7.577, 6.71], [0.567, 2.962, 7.274], [3.082, 6.84, 7.805], [0.291, 3.551, 10.363], [7.867, 2.301, 6.882], [8.279, 9.181, 8.907], [9.19, 0.723, 5.142], [6.716, 6.516, 8.658], [3.444, 5.372, 5.701], [4.472, 10.071, 8.334], [1.948, 3.514, 6.7], [3.314, 0.584, 12.625], [4.057, 10.393, 9.825], [2.856, 9.693, 5.93], [9.146, 7.271, 10.422], [9.338, 3.122, 11.047], [3.523, 5.788, 9.053], [6.602, 8.136, 10.64], [5.517, 2.131, 11.785], [8.104, 3.951, 8.902], [0.556, 2.949, 8.892], [3.469, 4.04, 6.65], [10.489, 9.443, 10.67], [7.447, 10.14, 6.677], [6.811, 9.835, 13.598], [7.792, 5.846, 12.66], [4.942, 8.878, 12.236], [6.596, 8.776, 12.187], [5.049, 0.292, 15.275], [3.98, 4.497, 8.155], [5.157, 0.792, 7.508], [7.172, 7.332, 13.007], [8.182, 9.453, 11.725], [4.037, 10.093, 11.486], [7.414, 4.981, 6.614], [8.957, 8.884, 10.379], [0.794, 9.185, 13.245], [7.674, 6.578, 19.702], [7.844, 5.258, 18.049], [7.654, 1.292, 19.838], [5.927, 0.172, 20.004], [9.318, 0.143, 19.811], [8.983, 2.997, 16.504], [9.377, 5.4, 20.017], [0.471, 5.256, 18.071], [9.704, 5.603, 15.51], [9.45, 2.681, 20.178], [2.396, 9.648, 23.87], [5.939, 8.002, 20.223], [2.394, 2.964, 22.345], [2.235, 4.015, 18.078], [5.893, 8.212, 22.35], [9.428, 9.196, 18.202], [4.144, 6.809, 21.864], [5.853, 2.727, 20.209], [9.395, 9.644, 23.875], [7.644, 9.331, 22.058], [2.393, 1.588, 23.817], [7.626, 2.718, 18.43], [3.194, 2.198, 15.824], [4.146, 0.298, 23.442], [2.332, 9.261, 18.235], [9.436, 3.897, 18.467], [2.394, 6.838, 23.82], [0.644, 9.331, 22.055], [0.647, 6.81, 21.864], [4.091, 3.109, 18.292], [0.644, 4.081, 22.052], [5.894, 2.964, 22.345], [7.645, 0.297, 23.443], [2.392, 4.396, 23.871], [7.642, 6.811, 21.864], [2.594, 5.488, 19.45], [4.143, 1.56, 21.861], [7.645, 5.548, 23.444], [0.647, 1.559, 21.859], [9.394, 2.963, 22.344], [5.958, 2.439, 16.643], [5.896, 4.392, 23.874], [0.68, 2.696, 18.214], [4.144, 5.548, 23.446], [7.646, 1.559, 21.86], [5.903, 9.328, 18.576], [0.645, 5.547, 23.443], [9.395, 6.834, 23.818], [0.671, 1.281, 19.697], [4.145, 4.082, 22.057], [5.736, 5.539, 19.541], [9.394, 8.213, 22.349], [4.231, 8.145, 18.28], [4.147, 9.334, 22.054], [9.394, 1.583, 23.813], [7.487, 8.001, 18.168], [2.395, 8.214, 22.348], [4.108, 1.578, 19.764], [0.645, 0.298, 23.441], [5.643, 5.15, 16.542], [4.127, 6.788, 19.795], [2.481, 0.223, 19.736], [5.894, 9.642, 23.879], [5.508, 0.589, 11.48], [9.395, 4.394, 23.872], [2.376, 2.707, 20.203], [5.993, 4.016, 18.158], [7.582, 0.181, 17.818], [0.617, 6.545, 19.723], [5.895, 1.582, 23.812], [7.645, 4.082, 22.055], [5.892, 6.833, 23.82], [2.27, 0.32, 14.469], [0.002, 1.344, 14.309], [9.536, 3.425, 14.36], [4.545, 1.381, 16.573], [2.352, 7.95, 20.174], [0.708, 7.864, 18.168], [0.986, 6.855, 15.964], [9.256, 9.956, 14.106], [9.382, 8.609, 16.222], [2.56, 4.988, 16.378], [4.364, 0.302, 17.968], [4.22, 4.079, 14.91], [0.581, 10.418, 18.083], [1.009, 7.174, 11.617], [2.957, 4.677, 13.079], [9.39, 7.93, 20.005], [7.645, 1.786, 16.751], [2.283, 9.033, 16.278], [1.468, 3.198, 11.432], [7.64, 6.41, 15.934]]}, "structure_after_r2SCAN": {"cell_angstrom": [10.5, 10.5, 29.0], "elements": "Si Si O O O Si O Si Si O O Si O O Si O O O O O O Si O O Si Si Si Si O O O Si O O O O Si O Si O O O O O Si O O O Si O O Si O Si O O Si O O O Si O Si O O O O O Si O Si O Hf O Hf O O O O O O O O O Hf Hf Hf Hf O O O O O O O Hf Hf Hf O O O O O Hf Hf O O O O Hf O Hf O O O Hf O Hf Hf O Hf O O Hf O O O O Hf Hf Hf O Hf O O O O O Hf O Hf O O O La O La Al O O La La O O O La O O O O Al O O La", "tags": "11010011101110000100101101000010011000100000001101111100010111110011101111111111112121212122211211222122222122221212212212121221212111212111122211111111111111111111", "positions_angstrom": [[10.171, 6.416, 11.127], [5.761, 7.563, 9.423], [6.332, 1.3, 5.121], [7.334, 5.152, 13.882], [5.314, 8.679, 8.328], [4.929, 1.329, 5.975], [5.695, 2.262, 13.252], [7.813, 3.806, 10.469], [2.846, 4.07, 11.413], [9.841, 3.925, 6.848], [7.31, 5.206, 11.174], [6.262, 0.984, 14.149], [2.619, 5.097, 10.161], [1.359, 10.039, 5.368], [8.41, 9.022, 7.315], [3.289, 8.158, 5.548], [5.456, 6.79, 6.344], [0.019, 5.219, 10.134], [3.045, 9.826, 7.561], [9.927, 9.384, 6.886], [4.538, 6.641, 9.931], [8.284, 3.799, 7.31], [2.619, 9.121, 11.353], [7.66, 1.6, 14.797], [10.483, 0.13, 6.013], [1.14, 8.844, 11.757], [7.74, 1.018, 5.895], [6.879, 6.454, 7.039], [4.402, 2.863, 6.055], [0.426, 1.409, 6.883], [4.151, 3.104, 11.192], [3.821, 6.833, 6.327], [3.861, 0.31, 5.284], [6.699, 2.744, 10.823], [9.362, 5.888, 12.465], [8.003, 7.577, 6.71], [0.567, 2.962, 7.274], [3.082, 6.84, 7.805], [0.214, 3.613, 10.314], [7.867, 2.301, 6.882], [8.279, 9.181, 8.907], [9.19, 0.723, 5.142], [6.716, 6.516, 8.658], [3.444, 5.372, 5.701], [4.472, 10.071, 8.334], [1.948, 3.514, 6.7], [3.322, 0.75, 12.434], [3.98, 10.366, 9.806], [2.856, 9.693, 5.93], [9.116, 7.366, 10.406], [9.27, 3.234, 11.062], [3.517, 5.799, 9.015], [6.522, 8.215, 10.633], [5.408, 2.147, 11.607], [8.104, 3.951, 8.902], [0.556, 2.949, 8.892], [3.469, 4.04, 6.65], [10.466, 9.522, 10.774], [7.447, 10.14, 6.677], [6.81, 10.056, 13.551], [7.688, 5.981, 12.551], [4.911, 8.966, 12.298], [6.556, 8.966, 12.126], [5.181, 0.644, 15.296], [3.98, 4.497, 8.155], [5.157, 0.792, 7.508], [7.179, 7.515, 12.931], [8.113, 9.623, 11.62], [4.009, 10.118, 11.453], [7.414, 4.981, 6.614], [8.954, 8.974, 10.366], [0.794, 9.26, 13.325], [7.64, 7.358, 19.309], [7.816, 6.0, 17.694], [7.621, 2.056, 19.452], [5.909, 0.948, 19.63], [9.302, 0.94, 19.441], [8.998, 3.616, 16.178], [9.341, 6.197, 19.651], [0.443, 6.01, 17.736], [9.674, 6.344, 15.201], [9.424, 3.485, 19.788], [2.36, 10.459, 23.474], [5.914, 8.801, 19.835], [2.358, 3.775, 21.948], [2.202, 4.82, 17.689], [5.857, 9.024, 21.954], [9.401, 9.964, 17.828], [4.108, 7.621, 21.468], [5.808, 3.528, 19.821], [9.359, 10.455, 23.478], [7.607, 10.143, 21.661], [2.357, 2.399, 23.42], [7.583, 3.47, 18.049], [3.278, 2.752, 15.4], [4.11, 1.11, 23.045], [2.286, 10.025, 17.955], [9.411, 4.66, 18.076], [2.358, 7.65, 23.423], [0.608, 10.142, 21.658], [0.611, 7.622, 21.467], [4.056, 3.898, 17.892], [0.608, 4.893, 21.655], [5.858, 3.776, 21.948], [7.609, 1.108, 23.046], [2.356, 5.208, 23.475], [7.606, 7.623, 21.467], [2.581, 6.32, 19.03], [4.107, 2.372, 21.464], [7.608, 6.359, 23.047], [0.61, 2.371, 21.462], [9.358, 3.775, 21.948], [5.943, 3.138, 16.247], [5.859, 5.204, 23.477], [0.676, 3.461, 17.8], [4.108, 6.359, 23.049], [7.609, 2.371, 21.464], [5.868, 10.112, 18.182], [0.609, 6.358, 23.046], [9.359, 7.646, 23.421], [0.631, 2.076, 19.299], [4.108, 4.893, 21.66], [5.71, 6.324, 19.17], [9.358, 9.025, 21.952], [4.192, 8.939, 17.92], [4.111, 10.145, 21.657], [9.358, 2.395, 23.417], [7.448, 8.758, 17.77], [2.359, 9.026, 21.951], [4.051, 2.39, 19.382], [0.609, 1.11, 23.044], [5.6, 5.916, 16.236], [4.118, 7.576, 19.403], [2.412, 1.029, 19.417], [5.858, 10.453, 23.482], [5.542, 0.584, 11.355], [9.359, 5.206, 23.475], [2.338, 3.53, 19.819], [5.968, 4.776, 17.815], [7.559, 0.932, 17.491], [0.578, 7.316, 19.339], [5.859, 2.393, 23.415], [7.609, 4.893, 21.658], [5.855, 7.644, 23.423], [2.237, 0.905, 14.283], [0.058, 1.851, 13.988], [9.76, 4.018, 14.139], [4.583, 2.01, 16.244], [2.322, 8.758, 19.799], [0.657, 8.646, 17.816], [0.976, 7.678, 15.521], [9.271, 10.517, 13.73], [9.377, 9.347, 15.858], [2.505, 5.657, 15.946], [4.278, 1.09, 17.705], [4.378, 4.683, 14.595], [0.554, 11.194, 17.708], [0.936, 7.216, 11.679], [2.977, 4.786, 12.834], [9.341, 8.727, 19.628], [7.623, 2.474, 16.383], [2.282, 9.744, 15.999], [1.383, 3.274, 11.394], [7.615, 7.144, 15.563]]}, "run_times": ["melt and quench of 2 cells with the learned potential PET-MAD, 64 runs (164 atoms): 2,437 to 4,564 s each on 4 vCPUs (AMD EPYC, Intel Xeon).", "r²SCAN relaxation, 128 runs (164 atoms): 139 to 1,220 s each on 16 vCPUs (AMD EPYC, Intel Xeon).", "HSE06 single point, 4 runs (164 atoms): 522 to 1,167 s each on 16 vCPUs (AMD EPYC, Intel Xeon)."]}